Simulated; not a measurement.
{"formula": "RbCaMnCl5", "space_group": "C2/c", "property": "orbital make-up of the electronic states", "method": {"name": "r²SCAN+U+rVV10 (U = 1.7 eV on Mn), with Löwdin's projections of the states", "program": "our DFT code", "known_error": "In our tests on eleven compounds of Cr to Ni, VASP's U, which acts on other orbitals than our DFT code's, gave the d states 1 to 9 points more of the valence edge, in one made the lowest empty state another band's, and moved the d states' centre up by up to 0.4 eV and the anion's p down by up to 0.6 in the five where those were compared, while another choice of orbitals often changes a share by 10 to 60% of itself."}, "notes": ["Our DFT code projects the states on free atoms' orbitals, made orthogonal by Löwdin's method, and our own script averages over energy, so counts and shares are approximate.", "A shell's centre is the mean energy of the middle 80% of its filled states, over all its element's atoms, and its marks are the means around their 10% and 90% points. Its count includes its share of the bonds, so a formally empty shell has one too.", "Energies are from the valence-band top, and states are counted down to −12 eV, or −17 for Rb 4p and Cl 3p. A shell may have gaps between its marks, so its centre is a mean and needn't be a level. Weight in a distant band can pull a mark far out, and the centre too.", "The U lowers the filled states of the shell that it acts on and raises the empty ones, so these figures depend on its size.", "The shares of the highest filled and the lowest empty state are means over any states that are degenerate with them. Those within 0.3 eV can differ, since a flatter band nearby can outweigh that state.", "The rest of the states lies in shells that aren't named, such as most elements' outer s, or in no orbital, as between the atoms. At the lowest empty state it is so large that the named shells are a poor description. Most metals' empty p shells aren't projected on, so their neighbours' counts and shares take in part of that weight.", "The empty d shell of Ca is projected on for the shares, and not for the counts.", "The d shell of Ca is wide enough to take in part of the neighbours' states, so its weight in the filled states can be too high.", "These states are calculated without spin–orbit coupling, which would split Rb 4p.", "The remaining notes are on the crystal's structure and ground state.", "In our tests on five chlorides and bromides, the gap in r²SCAN with a U was up to 1.5 eV too narrow.", "r²SCAN+U+rVV10 can choose the wrong magnetic order, or give one to a crystal that really has none."], "caution": "The crystal's structure or ground state is in some doubt; see the notes after the results.", "values": {"filled_shells": {"Rb 4p": {"electrons_per_atom": 6.0, "centre_eV": -8.76, "lower_mark_eV": -8.8, "upper_mark_eV": -8.7}, "Mn 3d": {"electrons_per_atom": 5.2, "centre_eV": -2.37, "lower_mark_eV": -3.6, "upper_mark_eV": -0.3}, "Cl 3p": {"electrons_per_atom": 5.7, "centre_eV": -1.66, "lower_mark_eV": -3.1, "upper_mark_eV": -0.7}}, "shares_within_0.3_eV_of_the_valence_band_top_percent": {"Cl 3p": 65, "Mn 3d": 32, "Ca 3d": 1, "the rest": 2}, "shares_within_0.3_eV_of_the_conduction_band_bottom_percent": {"Mn 3d": 85, "Ca 3d": 3, "Cl 3p": 3, "the rest": 8}, "shares_of_the_highest_filled_state_percent": {"Cl 3p": 67, "Mn 3d": 31, "the rest": 2}, "shares_of_the_lowest_empty_state_percent": {"Cl 3p": 3, "Ca 3d": 3, "the rest": 94}, "other_spins_edge_below_the_valence_band_top_eV": 0.73, "other_spins_edge_above_the_conduction_band_bottom_eV": 0.11, "top_and_bottom_have_opposite_spins": false}, "structure": {"cell": {"a": 8.853, "b": 12.116, "c": 9.656, "beta": 111.88}, "sites": [["Rb", "4e", 0, 0.3462, 0.25], ["Ca", "4a", 0, 0, 0], ["Mn", "4e", 0, 0.684, 0.25], ["Cl", "4e", 0, 0.0844, 0.25], ["Cl", "8f", 0.116, 0.2062, 0.6126], ["Cl", "8f", 0.1817, 0.4305, 0.9409]], "relaxed_in": "r²SCAN+U+rVV10 (U = 1.7 eV on Mn)", "starting_structure": "a calculated one from the Alexandria database"}, "ground_state": {"method": "r²SCAN+U+rVV10", "program": "our DFT code", "energy_above_hull_meV_per_atom": 55, "magnetic_order": "ferromagnetic", "kind_of_order_is_decided_in_this_method": false}, "notes_on_the_results": {"notes": ["The highest energy at which Rb 4p holds most of the states is −8.71 eV, and the next band begins 4.95 eV above that.", "The remaining notes are on the crystal's structure and ground state.", "The magnetic order is undecided, since the lowest states are too close to rank with confidence.", "The gap depends on the order: in r²SCAN+U+rVV10 and on the same k-points, another state, with opposed spins and no net moment, has a gap that is 0.25 eV wider."]}, "run_times": {"this_property": ["Our DFT code, r²SCAN+U+rVV10 single point with density of states, 2 runs (16 atoms, 48 k-points, 448-point k-mesh for the density of states, spin-polarised): 64 to 92 s each on 16 vCPUs.", "Of these, the runs added for the analysis of the shells (methods run: r²SCAN+U+rVV10) used 25 vCPU-minutes.", "Of these, the runs added for the analysis of the band edges (methods run: r²SCAN+U+rVV10) used 17 vCPU-minutes.", "A calculation may also rest on runs that weren't added for it."]}}